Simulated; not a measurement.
{"formula": "HgMnBr5", "space_group": "P-1", "property": "band gap", "method": {"name": "HSE06, without phonons or spin–orbit coupling, but for the values that name the coupling", "program": "dft", "known_error": "We have no test on such magnets, and in our tests on 44 magnetic insulators of 3d metals HSE06 missed the measured gap by 0.7 eV on average."}, "notes": ["The least direct gap is taken within one spin.", "HSE06's band edges were sought on its k-mesh, at points where the ground state's bands lie at or near their edges, and where its own levels pointed to a narrower gap. So a place that symmetry doesn't fix is usually taken from those bands, and is only rough.", "HSE06 can hold up moments and open a false gap in a compound that is really a metal, as many with one d electron or a mixed valence are.", "That is with the moments along c, and is only an estimate, since a magnet's band edges may be other states in the two methods.", "Coordinates of k are in the reciprocal axes of the conventional cell.", "The remaining notes are on the crystal's structure and ground state.", "r²SCAN+U+rVV10 can choose the wrong magnetic order, or give one to a crystal that really has none."], "values": {"band_gap_eV": 1.08, "gap_type": "indirect", "valence_top_at": "near k = (0.13, 0.06, −0.04)", "conduction_bottom_at": "near k = (−0.49, 0.15, 0.52)", "least_direct_gap_eV": 1.3, "least_direct_gap_at": "zone-boundary point k = (0.5, 0, 0)", "band_gap_with_spin_orbit_eV": 1.06, "sizes_of_the_largest_moments_within_atomic_spheres_μB": {"Mn": 4.01}}, "structure": {"cell": {"a": 7.173, "b": 7.199, "c": 9.62, "alpha": 103.12, "beta": 97.46, "gamma": 118.65}, "sites": [["Hg", "2i", 0.398, 0.5238, 0.303], ["Mn", "1a", 0, 0, 0], ["Mn", "1b", 0, 0, 0.5], ["Br", "2i", 0.0276, 0.6784, 0.8752], ["Br", "2i", 0.0904, 0.903, 0.2651], ["Br", "2i", 0.2289, 0.4583, 0.5377], ["Br", "2i", 0.346, 0.0385, 0.6434], ["Br", "2i", 0.4059, 0.2434, 0.0569]], "relaxed_in": "r²SCAN+U+rVV10 (U = 1.7 eV on Mn)", "starting_structure": "a calculated one from the Alexandria database"}, "ground_state": {"method": "r²SCAN+U+rVV10", "program": "dft", "energy_above_hull_meV_per_atom": 82, "band_gap_eV": 0.38, "band_gap_with_spin_orbit_eV": 0.36, "magnetic_order": "ferromagnetic"}, "notes_on_the_results": {"notes": ["Both edges belong to the majority spin.", "The gap with spin–orbit coupling is HSE06's, less the 0.02 eV that the coupling takes from the gap in r²SCAN+U+rVV10 on this structure.", "The remaining notes are on the crystal's structure and ground state.", "The crystal's relaxation began in space group C2/c with 14 atoms in the primitive cell, and didn't keep that symmetry."]}, "run_times": {"this_property": ["HSE06 single point with band energies (14 atoms, 18 k-points, bands at 10 k-points, spin-polarised): 43 s on 16 vCPUs (Intel Xeon)."]}}